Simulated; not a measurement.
{"formula": "K2Cu2HfSe4", "space_group": "C2/m", "property": "spin–orbit splittings at the band edges", "method": {"name": "r²SCAN with spin–orbit coupling", "program": "dft", "known_error": "In our tests on 11 semiconductors with no atom heavier than tellurium, r²SCAN's split-off energies were typically 5% under the measured ones (in Carrier and Wei, arXiv:cond-mat/0403409), while its gaps are usually too narrow, and its spin splittings have had only one test against measurement (Sakano et al., arXiv:1205.3005)."}, "notes": ["The bands, and so the gap, were made self-consistent with spin–orbit coupling, with no atom moved.", "The crystal has an inversion, which with time reversal keeps every level twofold, so no band's spins are split.", "The remaining notes are on the crystal's structure and ground state.", "r²SCAN puts Cu's and Ag's filled d levels too high, so such a compound's gap is typically 0.6 to 1.1 eV too narrow, and can close."], "structure": {"cell": {"a": 14.486, "b": 3.936, "c": 7.763, "beta": 109.32}, "sites": [["K", "4i", 0.136, 0, 0.5659], ["Cu", "4i", 0.3156, 0, 0.0124], ["Hf", "2a", 0, 0, 0], ["Se", "4i", 0.1942, 0, 0.1828], ["Se", "4i", 0.4823, 0, 0.228]], "relaxed_in": "r²SCAN", "starting_structure": "a calculated one from the Alexandria database"}, "values": {"r²SCAN_gap_without_the_coupling_eV": 0.1, "r²SCAN_gap_with_the_coupling_eV": 0.1, "valence_top_at": "Γ", "conduction_bottom_at": "Γ", "valence_spin_splitting_meV": 0, "valence_spin_splitting_coefficient_α_eV_Å": 0, "conduction_spin_splitting_meV": 0, "conduction_spin_splitting_coefficient_α_eV_Å": 0}, "ground_state": {"method": "r²SCAN", "program": "dft", "energy_above_hull_meV_per_atom": 1, "magnetic_order": "none"}, "notes_on_the_results": {"notes": ["Without the coupling, neither edge is a threefold level that lies clear of the other bands, so no split-off energy is given."]}, "run_times": {"this_property": ["r²SCAN+SOC single point with band energies (9 atoms, 80 k-points, with a search for the band edges over many further k-points): 17 s on 16 vCPUs (AMD EPYC)."]}}